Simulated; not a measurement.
{"material": "amorphous Zn₀.₈La₀.₂O₁.₁ on monolayer MoSe₂", "family": "amorphous insulators on monolayer channels", "design": {"channel": "MoSe2", "host": "Zn", "guest": "La", "share": 0.2, "nitrogen": 0}, "what": "one periodic stack of amorphous Zn₀.₈La₀.₂O₁.₁ and monolayer MoSe₂, with two interfaces", "formula": "La14Mo12Zn56H8O81Se24", "method": "A stack is periodic, with one perfect trigonal prismatic sheet of 12 formula units between the two faces of a film of the insulator. The film was melted and quenched alone by the learned potential PET-MAD, with every mass set to 25 u, and four hydrogens on each face, which extra anions balance (two H₂O in an oxide). Restraints kept it within 21 Å, the anions apart, and each hydrogen on an anion near its face. That potential, with D3's dispersion, laid the sheet on the film and set the stack's height. Then r²SCAN+rVV10 relaxed its atoms for up to about eight steps at Γ, and r²SCAN at one other k-point lined up the sheet and the film's middle by the potentials at their atoms. The insulator's edges are medians over 6 cells of the glass alone, which PET-MAD quenched and r²SCAN relaxed. They are from PBE0 with 1/ε∞ of exact exchange, in one snapshot of PET-MAD's zero-point and 300 K vibrations. The sheet is cut from the 2H crystal, as r²SCAN+rVV10 relaxes that. Its edges are the free sheet's in HSE06, each moved as spin–orbit coupling moves r²SCAN's. The code is our DFT code, but for the crystal, the spin–orbit shifts and the glass's ε∞, which are VASP's.", "check_against_measurements": {"summary": "This method failed its check, against 20 barriers for holes by photoemission on MoS₂ and WS₂ of one or more layers. A change of insulator was 1.31 eV off (root mean square), where 0.5 was allowed and predicting no change gives 1.28. The values were 1.0 eV off, and the worst, one each of TiO₂ and ZnO, 2.5 eV. Three changes of channel on silica were 0.95 eV off, against 0.57. Six conduction edges by internal photoemission were from 0.4 eV too low to 1.4 eV too high. These figures are from before hydrogen was tethered to the anions in the melt. The channel's gap, which the barrier for electrons subtracts, is unchecked, as are the density, the permittivity and the bonds.", "properties": {}}, "caveats": ["The barriers rest on the dipoles of the film's faces, which the potential and the assumed amount of hydrogen set, and the standard errors leave that out. The potential feels no long-range field, and nothing keeps a film unpolarised. So a stack's barriers are for the film's middle, between faces whose own can differ by 2 eV. An insulator that is grown on a sheet may meet it quite differently, and its screening of the sheet's gap isn't included.", "A stack has a gap if r²SCAN gives it over 0.3 eV at its one k-point. The others are averaged in, and the mean is unsound if they are the majority.", "By our own rule, a cell is partly crystallised if its cations' strongest Bragg peak is over half a perfect crystal's. Glassy ones have 0.15 to 0.4 of it, and some lie between.", "The hybrid's gaps of these glasses can miss those of real films by about 2 eV either way. Silica's is 9.9 eV against a measured 8.9 (Afanas'ev and Stesmans, 2000).", "The quick quench leaves defects in some films, such as molecules of water, or silicon with under four anions."], "this_stack": {"electron_barrier_ev": 1.252, "hole_barrier_ev": 0.587, "r2scan_gap_at_one_k_point_ev": 1.429}, "mean_of_all_stacks": {"electron_barrier_ev": 1.01, "hole_barrier_ev": 0.829, "percent_with_a_gap": 100.0}, "partly_crystallised": false, "strongest_bragg_peak_of_the_cations": 0.204, "closest_pair_across_without_hydrogen": {"atoms": "Se–Zn", "angstrom": 3.03}, "hydrogens_on_no_anion": 0, "oxygens_with_two_or_more_hydrogens": 0, "quench_ps": 15.9, "structure_from_learned_potential": {"lattice_angstrom": [[11.46, 0.0, 0.0], [-5.73, 9.924, 0.0], [0.0, 0.0, 26.506]], "sites_fractional": [["Mo", 0.1501, 0.6318, 0.07], ["Se", 0.8189, 0.2988, 0.0069], ["Se", 0.8164, 0.2966, 0.1323], ["Mo", 0.3177, 0.9645, 0.069], ["Se", 0.9822, 0.6308, 0.0084], ["Se", 0.9835, 0.6315, 0.1326], ["Mo", 0.1509, 0.1314, 0.0696], ["Se", 0.819, 0.7985, 0.0069], ["Se", 0.8167, 0.7966, 0.1323], ["Mo", 0.3179, 0.4633, 0.0676], ["Se", 0.9826, 0.1293, 0.008], ["Se", 0.9845, 0.1307, 0.1327], ["Mo", 0.4833, 0.799, 0.0669], ["Se", 0.1479, 0.4633, 0.0072], ["Se", 0.1539, 0.4653, 0.1308], ["Mo", 0.485, 0.2976, 0.0687], ["Se", 0.1498, 0.9643, 0.0069], ["Se", 0.1524, 0.9658, 0.1322], ["Mo", 0.654, 0.6307, 0.0683], ["Se", 0.3168, 0.296, 0.0057], ["Se", 0.3193, 0.2998, 0.1312], ["Mo", 0.8186, 0.9636, 0.0697], ["Se", 0.4865, 0.6315, 0.0055], ["Se", 0.4864, 0.633, 0.1272], ["Mo", 0.6512, 0.1325, 0.0684], ["Se", 0.3128, 0.7954, 0.0064], ["Se", 0.3192, 0.7987, 0.1315], ["Mo", 0.816, 0.4632, 0.07], ["Se", 0.4842, 0.1305, 0.006], ["Se", 0.4845, 0.1313, 0.1312], ["Mo", 0.9835, 0.7984, 0.0701], ["Se", 0.6521, 0.4632, 0.0064], ["Se", 0.6493, 0.4636, 0.1317], ["Mo", 0.9828, 0.2959, 0.07], ["Se", 0.6537, 0.9659, 0.0059], ["Se", 0.6495, 0.9639, 0.1288], ["O", 0.5847, 0.9563, 0.2441], ["O", 0.8615, 0.2801, 0.6547], ["O", 0.0047, 0.8611, 0.3976], ["Zn", 0.1788, 0.4169, 0.8965], ["O", 0.6875, 0.6858, 0.7265], ["O", 0.2013, 0.8261, 0.5043], ["Zn", 0.9319, 0.7438, 0.6173], ["O", 0.0885, 0.5582, 0.7553], ["O", 0.6523, 0.6086, 0.9032], ["Zn", 0.8454, 0.6823, 0.3947], ["O", 0.5683, 0.1756, 0.6802], ["Zn", 0.5995, 0.0514, 0.4525], ["O", 0.9161, 0.604, 0.5707], ["O", 0.6037, 0.7888, 0.8353], ["Zn", 0.3622, 0.3917, 0.2765], ["O", 0.8061, 0.475, 0.7035], ["Zn", 0.0024, 0.5903, 0.699], ["Zn", 0.5166, 0.0488, 0.6186], ["O", 0.4599, 0.8894, 0.9078], ["O", 0.9187, 0.3856, 0.3624], ["Zn", 0.2652, 0.1523, 0.7488], ["O", 0.2555, 0.9271, 0.2974], ["Zn", 0.9827, 0.7734, 0.8575], ["Zn", 0.2736, 0.7267, 0.8912], ["Zn", 0.5359, 0.2874, 0.5145], ["La", 0.2108, 0.4036, 0.7675], ["O", 0.1989, 0.3889, 0.6766], ["O", 0.3791, 0.2341, 0.27], ["O", 0.3317, 0.6338, 0.5287], ["O", 0.4967, 0.5083, 0.8198], ["La", 0.2763, 0.0586, 0.5551], ["Zn", 0.0361, 0.1998, 0.2783], ["La", 0.1657, 0.6594, 0.5662], ["O", 0.1039, 0.0791, 0.713], ["O", 0.5078, 0.1489, 0.4652], ["O", 0.117, 0.0412, 0.4885], ["O", 0.6021, 0.4569, 0.6348], ["O", 0.8234, 0.339, 0.5313], ["O", 0.7828, 0.1797, 0.4414], ["O", 0.0728, 0.233, 0.9074], ["La", 0.7451, 0.3724, 0.6078], ["O", 0.8051, 0.9521, 0.517], ["O", 0.4502, 0.3493, 0.7246], ["Zn", 0.4798, 0.0535, 0.7354], ["La", 0.7163, 0.347, 0.4113], ["O", 0.4114, 0.6022, 0.239], ["O", 0.0952, 0.9197, 0.8078], ["O", 0.0746, 0.6767, 0.888], ["Zn", 0.2196, 0.0685, 0.2822], ["Zn", 0.2216, 0.7377, 0.2885], ["O", 0.393, 0.1185, 0.786], ["La", 0.0012, 0.8207, 0.4895], ["O", 0.672, 0.7878, 0.3157], ["O", 0.7186, 0.7302, 0.4319], ["Zn", 0.146, 0.8531, 0.3624], ["Zn", 0.8742, 0.1995, 0.3765], ["O", 0.8581, 0.134, 0.3014], ["Zn", 0.6561, 0.7975, 0.6748], ["Zn", 0.4502, 0.2757, 0.6567], ["Zn", 0.6602, 0.6053, 0.3094], ["Zn", 0.2076, 0.5099, 0.2317], ["O", 0.3229, 0.5891, 0.8981], ["O", 0.2426, 0.633, 0.4192], ["O", 0.7678, 0.6056, 0.2519], ["Zn", 0.8384, 0.9532, 0.3211], ["Zn", 0.3274, 0.5988, 0.6713], ["O", 0.8916, 0.0372, 0.391], ["Zn", 0.2167, 0.2242, 0.4669], ["O", 0.144, 0.3371, 0.4845], ["Zn", 0.6289, 0.6158, 0.6051], ["La", 0.4904, 0.7043, 0.3865], ["Zn", 0.4223, 0.9565, 0.3366], ["Zn", 0.2647, 0.5197, 0.4661], ["Zn", 0.5957, 0.5695, 0.4743], ["O", 0.5538, 0.6054, 0.5406], ["O", 0.4242, 0.5121, 0.4364], ["O", 0.6505, 0.0017, 0.6022], ["Zn", 0.4668, 0.3256, 0.7984], ["O", 0.3168, 0.9373, 0.3992], ["Zn", 0.6443, 0.5011, 0.7091], ["Zn", 0.0559, 0.5582, 0.3973], ["Zn", 0.8026, 0.9235, 0.4467], ["O", 0.7593, 0.536, 0.35], ["O", 0.7845, 0.7909, 0.6205], ["Zn", 0.9347, 0.2121, 0.856], ["Zn", 0.7775, 0.0649, 0.7657], ["O", 0.1696, 0.6278, 0.6549], ["O", 0.5135, 0.8628, 0.457], ["Zn", 0.0693, 0.0522, 0.3816], ["Zn", 0.2705, 0.7109, 0.7583], ["O", 0.3657, 0.289, 0.5155], ["Zn", 0.3115, 0.8131, 0.4519], ["O", 0.8948, 0.0479, 0.8186], ["La", 0.9336, 0.2246, 0.5236], ["Zn", 0.6845, 0.5483, 0.8378], ["O", 0.0686, 0.6705, 0.3392], ["O", 0.935, 0.5945, 0.4431], ["Zn", 0.5258, 0.7793, 0.272], ["O", 0.8251, 0.2577, 0.7726], ["Zn", 0.7522, 0.2841, 0.7123], ["Zn", 0.8083, 0.087, 0.6459], ["La", 0.9326, 0.8655, 0.7392], ["Zn", 0.5488, 0.6616, 0.7736], ["Zn", 0.2185, 0.836, 0.6647], ["Zn", 0.0505, 0.3882, 0.6426], ["O", 0.3951, 0.7768, 0.3207], ["O", 0.2453, 0.2463, 0.8102], ["Zn", 0.6914, 0.1216, 0.2815], ["O", 0.7814, 0.9713, 0.7057], ["La", 0.5597, 0.8131, 0.5471], ["Zn", 0.262, 0.9263, 0.7966], ["O", 0.589, 0.121, 0.34], ["O", 0.9745, 0.1308, 0.6066], ["Zn", 0.5225, 0.2372, 0.3076], ["O", 0.2492, 0.1939, 0.3965], ["O", 0.3107, 0.8006, 0.8235], ["O", 0.784, 0.237, 0.8754], ["O", 0.67, 0.4527, 0.4834], ["O", 0.5932, 0.0294, 0.7873], ["Zn", 0.9082, 0.9538, 0.5774], ["Zn", 0.4073, 0.382, 0.3846], ["O", 0.1123, 0.5963, 0.2432], ["O", 0.6509, 0.3659, 0.8206], ["O", 0.047, 0.0442, 0.3033], ["Zn", 0.4945, 0.6178, 0.8793], ["Zn", 0.7834, 0.8792, 0.8579], ["Zn", 0.6509, 0.2015, 0.8188], ["O", 0.5261, 0.204, 0.5797], ["O", 0.3124, 0.8833, 0.7269], ["O", 0.3278, 0.9064, 0.6061], ["La", 0.1189, 0.0861, 0.8704], ["La", 0.3186, 0.4238, 0.5662], ["La", 0.9028, 0.5121, 0.2871], ["O", 0.0466, 0.9015, 0.5764], ["O", 0.4675, 0.5144, 0.3293], ["O", 0.2891, 0.2209, 0.6172], ["O", 0.6884, 0.2904, 0.2592], ["O", 0.0247, 0.769, 0.6816], ["Zn", 0.1276, 0.1815, 0.6532], ["Zn", 0.3782, 0.1255, 0.4125], ["La", 0.9179, 0.4732, 0.813], ["O", 0.4934, 0.6833, 0.6337], ["O", 0.1858, 0.3444, 0.2531], ["Zn", 0.8555, 0.5079, 0.5061], ["O", 0.0708, 0.3973, 0.8348], ["O", 0.5114, 0.2945, 0.3761], ["O", 0.3782, 0.6268, 0.7442], ["O", 0.9236, 0.8799, 0.8943], ["O", 0.1028, 0.4225, 0.5739], ["Zn", 0.5075, 0.8895, 0.8364], ["O", 0.86, 0.6543, 0.808], ["H", 0.606, 0.9644, 0.2086], ["H", 0.6569, 0.2891, 0.2253], ["H", 0.4467, 0.6049, 0.2055], ["H", 0.768, 0.6509, 0.2213], ["H", 0.7267, 0.6816, 0.9209], ["H", 0.7623, 0.2332, 0.9107], ["H", 0.0375, 0.6511, 0.9217], ["H", 0.4603, 0.9697, 0.9192]]}, "structure_after_r2scan": {"lattice_angstrom": [[11.46, 0.0, 0.0], [-5.73, 9.924, 0.0], [0.0, 0.0, 26.506]], "sites_fractional": [["Mo", 0.1409, 0.5759, 0.0693], ["Se", 0.808, 0.2411, 0.0061], ["Se", 0.8066, 0.2398, 0.1314], ["Mo", 0.3074, 0.9086, 0.0685], ["Se", 0.9731, 0.5739, 0.0068], ["Se", 0.9727, 0.5744, 0.1317], ["Mo", 0.1403, 0.0748, 0.0681], ["Se", 0.8097, 0.7424, 0.0058], ["Se", 0.8076, 0.742, 0.1307], ["Mo", 0.3067, 0.4074, 0.0675], ["Se", 0.9738, 0.0754, 0.0053], ["Se", 0.9743, 0.0746, 0.1314], ["Mo", 0.4736, 0.7411, 0.067], ["Se", 0.1396, 0.4097, 0.0062], ["Se", 0.1422, 0.4092, 0.1313], ["Mo", 0.4739, 0.2421, 0.0682], ["Se", 0.1408, 0.9082, 0.0054], ["Se", 0.1414, 0.9091, 0.1314], ["Mo", 0.6427, 0.5742, 0.0676], ["Se", 0.3066, 0.2408, 0.0048], ["Se", 0.3068, 0.2416, 0.1309], ["Mo", 0.8085, 0.9086, 0.068], ["Se", 0.475, 0.5739, 0.0048], ["Se", 0.4754, 0.5737, 0.1285], ["Mo", 0.6405, 0.0738, 0.0679], ["Se", 0.305, 0.7408, 0.0058], ["Se", 0.3093, 0.7429, 0.1312], ["Mo", 0.8059, 0.4068, 0.0688], ["Se", 0.474, 0.0756, 0.006], ["Se", 0.4747, 0.0757, 0.1311], ["Mo", 0.9749, 0.7423, 0.0687], ["Se", 0.6413, 0.4076, 0.0049], ["Se", 0.6399, 0.4077, 0.1313], ["Mo", 0.9745, 0.2414, 0.0687], ["Se", 0.6416, 0.9078, 0.0045], ["Se", 0.6405, 0.906, 0.1296], ["O", 0.5903, 0.9842, 0.2413], ["O", 0.8719, 0.2924, 0.6519], ["O", 0.9942, 0.8817, 0.4003], ["Zn", 0.1882, 0.4267, 0.8933], ["O", 0.6893, 0.6938, 0.7265], ["O", 0.1937, 0.816, 0.5127], ["Zn", 0.9677, 0.786, 0.6173], ["O", 0.0971, 0.5732, 0.7507], ["O", 0.6563, 0.6137, 0.9035], ["Zn", 0.8382, 0.6966, 0.398], ["O", 0.5843, 0.1912, 0.6806], ["Zn", 0.5847, 0.0607, 0.4565], ["O", 0.8976, 0.6392, 0.5692], ["O", 0.605, 0.7974, 0.8363], ["Zn", 0.3558, 0.3935, 0.2801], ["O", 0.8151, 0.4905, 0.699], ["Zn", 0.0145, 0.6033, 0.6927], ["Zn", 0.5482, 0.0756, 0.6185], ["O", 0.457, 0.896, 0.9099], ["O", 0.91, 0.4002, 0.3663], ["Zn", 0.2718, 0.1677, 0.742], ["O", 0.2502, 0.9427, 0.3033], ["Zn", 0.9854, 0.7811, 0.8581], ["Zn", 0.2743, 0.7313, 0.89], ["Zn", 0.5346, 0.312, 0.5153], ["La", 0.2205, 0.4214, 0.7615], ["O", 0.2247, 0.4229, 0.6727], ["O", 0.3724, 0.2388, 0.2702], ["O", 0.3278, 0.6277, 0.5305], ["O", 0.4965, 0.5158, 0.8183], ["La", 0.3098, 0.068, 0.5544], ["Zn", 0.0351, 0.221, 0.2806], ["La", 0.1289, 0.6084, 0.5588], ["O", 0.1056, 0.0729, 0.709], ["O", 0.4866, 0.15, 0.4744], ["O", 0.1856, 0.0589, 0.4797], ["O", 0.6001, 0.474, 0.631], ["O", 0.8856, 0.4053, 0.5354], ["O", 0.7672, 0.1962, 0.4464], ["O", 0.0773, 0.2443, 0.9077], ["La", 0.7616, 0.3991, 0.6085], ["O", 0.8262, 0.968, 0.5128], ["O", 0.4578, 0.3598, 0.7223], ["Zn", 0.4896, 0.0669, 0.7356], ["La", 0.7019, 0.3549, 0.4104], ["O", 0.4095, 0.6428, 0.2356], ["O", 0.0956, 0.9235, 0.8078], ["O", 0.0761, 0.6819, 0.888], ["Zn", 0.2096, 0.0792, 0.2868], ["Zn", 0.2157, 0.755, 0.2916], ["O", 0.3955, 0.1312, 0.7828], ["La", 0.0179, 0.8495, 0.4913], ["O", 0.6662, 0.8048, 0.3154], ["O", 0.6979, 0.7361, 0.4273], ["Zn", 0.1358, 0.8666, 0.3674], ["Zn", 0.872, 0.2181, 0.3825], ["O", 0.8575, 0.1566, 0.3021], ["Zn", 0.6517, 0.7992, 0.6746], ["Zn", 0.4682, 0.2781, 0.6581], ["Zn", 0.6561, 0.6229, 0.3111], ["Zn", 0.2116, 0.5338, 0.2381], ["O", 0.3303, 0.599, 0.9018], ["O", 0.2322, 0.6333, 0.4244], ["O", 0.7601, 0.6175, 0.2529], ["Zn", 0.8291, 0.9725, 0.3213], ["Zn", 0.3257, 0.626, 0.6694], ["O", 0.8787, 0.0526, 0.3917], ["Zn", 0.2179, 0.2434, 0.471], ["O", 0.1069, 0.3243, 0.4671], ["Zn", 0.6837, 0.6425, 0.5971], ["La", 0.4762, 0.7102, 0.3875], ["Zn", 0.4149, 0.9696, 0.3446], ["Zn", 0.2548, 0.5093, 0.4699], ["Zn", 0.5855, 0.5823, 0.4742], ["O", 0.5787, 0.6371, 0.5417], ["O", 0.4155, 0.5177, 0.4364], ["O", 0.674, 0.0243, 0.5954], ["Zn", 0.4719, 0.3345, 0.7957], ["O", 0.3051, 0.9396, 0.4054], ["Zn", 0.6469, 0.5142, 0.7053], ["Zn", 0.0507, 0.5714, 0.4006], ["Zn", 0.7898, 0.9236, 0.444], ["O", 0.7519, 0.5502, 0.3521], ["O", 0.8038, 0.8134, 0.6267], ["Zn", 0.943, 0.2316, 0.8555], ["Zn", 0.7793, 0.0733, 0.7667], ["O", 0.1712, 0.6483, 0.6451], ["O", 0.5057, 0.8712, 0.459], ["Zn", 0.0588, 0.0731, 0.3819], ["Zn", 0.2776, 0.7272, 0.7589], ["O", 0.3681, 0.3189, 0.5198], ["Zn", 0.3015, 0.8126, 0.4567], ["O", 0.8979, 0.0617, 0.8202], ["La", 0.9297, 0.2303, 0.521], ["Zn", 0.6864, 0.5565, 0.8362], ["O", 0.0643, 0.6858, 0.3424], ["O", 0.9389, 0.6283, 0.4442], ["Zn", 0.5261, 0.8089, 0.2728], ["O", 0.8333, 0.2699, 0.7724], ["Zn", 0.771, 0.3021, 0.711], ["Zn", 0.8078, 0.0927, 0.6493], ["La", 0.9342, 0.8645, 0.7368], ["Zn", 0.5523, 0.6741, 0.7735], ["Zn", 0.24, 0.8483, 0.6596], ["Zn", 0.056, 0.3393, 0.6379], ["O", 0.3907, 0.7945, 0.3217], ["O", 0.2416, 0.2542, 0.8034], ["Zn", 0.6892, 0.1421, 0.2839], ["O", 0.7732, 0.9751, 0.7072], ["La", 0.5418, 0.8186, 0.5503], ["Zn", 0.2653, 0.9403, 0.793], ["O", 0.5854, 0.1309, 0.3433], ["O", 0.9763, 0.1383, 0.6111], ["Zn", 0.5088, 0.2392, 0.3116], ["O", 0.2363, 0.2111, 0.396], ["O", 0.3123, 0.8144, 0.8241], ["O", 0.7982, 0.2646, 0.8752], ["O", 0.6673, 0.4675, 0.4811], ["O", 0.5979, 0.0421, 0.7901], ["Zn", 0.8927, 0.9619, 0.578], ["Zn", 0.399, 0.3888, 0.3849], ["O", 0.1079, 0.6129, 0.2448], ["O", 0.6551, 0.3768, 0.8191], ["O", 0.0378, 0.0597, 0.3036], ["Zn", 0.4986, 0.6241, 0.8785], ["Zn", 0.7862, 0.8914, 0.8571], ["Zn", 0.6607, 0.2163, 0.819], ["O", 0.5553, 0.2334, 0.5787], ["O", 0.3229, 0.8968, 0.7251], ["O", 0.3654, 0.9348, 0.6064], ["La", 0.1155, 0.0966, 0.8634], ["La", 0.3554, 0.446, 0.5849], ["La", 0.8974, 0.5289, 0.2912], ["O", 0.0686, 0.9557, 0.5801], ["O", 0.4619, 0.5242, 0.329], ["O", 0.3069, 0.2177, 0.6195], ["O", 0.6818, 0.3094, 0.2647], ["O", 0.0445, 0.7882, 0.6813], ["Zn", 0.122, 0.1149, 0.6388], ["Zn", 0.3445, 0.1227, 0.4242], ["La", 0.9294, 0.4907, 0.8096], ["O", 0.4931, 0.7017, 0.6327], ["O", 0.1877, 0.3641, 0.2547], ["Zn", 0.8499, 0.5371, 0.5048], ["O", 0.0839, 0.4138, 0.8325], ["O", 0.4926, 0.2897, 0.3803], ["O", 0.3875, 0.6482, 0.7425], ["O", 0.9209, 0.8836, 0.8945], ["O", 0.1244, 0.3995, 0.5706], ["Zn", 0.5085, 0.8986, 0.8376], ["O", 0.8632, 0.6636, 0.8074], ["H", 0.6346, 0.9915, 0.2097], ["H", 0.6497, 0.3159, 0.2316], ["H", 0.4501, 0.6237, 0.2072], ["H", 0.7731, 0.6775, 0.2253], ["H", 0.7356, 0.6969, 0.9137], ["H", 0.7758, 0.2571, 0.9105], ["H", 0.0342, 0.6465, 0.9204], ["H", 0.4534, 0.9764, 0.9177]]}, "definitions": "The barrier for holes is the channel's valence edge less the insulator's, and that for electrons is the insulator's conduction edge less the channel's. By our own rule, the glass's valence edge passes over one filled level for every 20 anions, which in oxides usually puts it 0.2 to 0.7 eV under the highest, and with nitrogen can put it further. Its conduction edge passes over up to as many empty levels that are spread over fewer than ten atoms.", "run_times": ["r²SCAN and HSE06 on the channel in our DFT code, 2 runs (3 to 12 atoms): 10 to 58 s each on 16 vCPUs (AMD EPYC).", "melt, quench and vibrations of the glass with PET-MAD, 6 runs (126 atoms): 1,980 to 3,028 s each on 4 vCPUs (AMD EPYC).", "r²SCAN relaxation of the glass in our DFT code, 6 runs (126 atoms): 146 to 790 s each on 16 vCPUs (AMD EPYC).", "levels of the glass in our DFT code, once with HSE06 and twice with dielectric-dependent PBE0, 6 runs (126 atoms): 514 to 876 s each on 16 vCPUs (AMD EPYC).", "melt and quench of the film with PET-MAD, 16 runs (159 atoms): 1,170 to 3,720 s each on 4 vCPUs (AMD EPYC, Intel Xeon).", "relaxation of the sheet on the film with PET-MAD and D3, 16 runs (195 atoms): 300 to 738 s each on 4 vCPUs (AMD EPYC, Intel Xeon).", "r²SCAN+rVV10 relaxation of the stack in our DFT code, 16 runs (195 atoms): 84 to 333 s each on 16 vCPUs (AMD EPYC, Intel Xeon)."]}